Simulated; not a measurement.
{"formula": "RbCdBr3", "space_group": "Pnma", "property": "band gap", "method": {"name": "HSE06, without phonons or spin–orbit coupling, but for the values that name the coupling", "program": "dft", "known_error": "In our tests on ten ionic halides to which it gave 4 to 6 eV, HSE06 was 1.1 to 2.6 eV narrower than the measured band gap."}, "notes": ["HSE06's band edges were sought on its k-mesh, at points where the ground state's bands lie at or near their edges, and where its own levels pointed to a narrower gap. So a place that symmetry doesn't fix is usually taken from those bands, and is only rough.", "Coordinates of k are in the reciprocal axes of the conventional cell."], "caution": "The crystal's structure or ground state is in some doubt; see the notes after the results.", "values": {"band_gap_eV": 4.09, "gap_type": "indirect", "valence_top_at": "near k = (0, 0.17, 0.5)", "conduction_bottom_at": "Γ", "least_direct_gap_eV": 4.21, "least_direct_gap_at": "Γ", "band_gap_with_spin_orbit_eV": 4.02}, "structure": {"cell": {"a": 9.397, "b": 4.197, "c": 15.585}, "sites": [["Rb", "4c", 0.0719, 0.25, 0.1733], ["Cd", "4c", 0.3358, 0.25, 0.9433], ["Br", "4c", 0.2133, 0.25, 0.7893], ["Br", "4c", 0.3324, 0.25, 0.5047], ["Br", "4c", 0.4722, 0.25, 0.1031]], "relaxed_in": "r²SCAN+rVV10", "starting_structure": "a calculated one from the Materials Project"}, "ground_state": {"method": "r²SCAN+rVV10", "program": "dft", "energy_above_hull_meV_per_atom": 0, "band_gap_eV": 3.47, "magnetic_order": "none"}, "notes_on_the_results": {"notes": ["The gap with spin–orbit coupling is HSE06's, less the 0.07 eV that the coupling takes from the gap in r²SCAN on this structure.", "The remaining notes are on the crystal's structure and ground state.", "Learned potentials relaxed some other structures of this formula and put them higher, and DFT didn't calculate them, so one may still be lower."]}, "run_times": {"this_property": ["HSE06 single point with band energies (20 atoms, 10 k-points, bands at 8 k-points): 45 s on 16 vCPUs (AMD EPYC).", "r²SCAN single point, 2 runs (20 atoms): 15 s (16 k-points) and 31 s (72 k-points) on 4 vCPUs (AMD EPYC).", "r²SCAN single point with band energies (20 atoms, 16 k-points, bands at 46 k-points): 13 s on 16 vCPUs (AMD EPYC).", "r²SCAN single point with band energies (20 atoms, 16 k-points, bands at 11 k-points): 23 s on 4 vCPUs (AMD EPYC).", "r²SCAN+SOC single point with band energies (20 atoms, 16 k-points, with a search for the band edges over many further k-points): 28 s on 16 vCPUs (AMD EPYC).", "Together these used 28 vCPU-minutes.", "Of these, the runs added for a study of the band edges with spin–orbit coupling (methods run: r²SCAN, r²SCAN+SOC) used 16 vCPU-minutes.", "A calculation may also rest on runs that weren't added for it."]}}